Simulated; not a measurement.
{"formula": "ZrMnSn", "space_group": "P6_3/mmc", "property": "orbital make-up of the electronic states", "method": {"name": "r²SCAN, with Löwdin's projections of the states", "program": "our DFT code", "known_error": "In our tests on 61 crystals, our DFT code and VASP agreed within 0.05 eV on a centre and 1 point on a share nine times in ten, but another choice of orbitals often changes a share by 10 to 60% of itself, and typically moves a centre by 0.1 eV, or by 0.3 for an early metal's d and 0.7 for a metal's p."}, "notes": ["Our DFT code projects the states on free atoms' orbitals, made orthogonal by Löwdin's method, and our own script averages over energy, so counts and shares are approximate.", "A shell's centre is the mean energy of the middle 80% of its filled states, over all its element's atoms, and its marks are the means around their 10% and 90% points. Its count includes its share of the bonds, so a formally empty shell has one too.", "Energies are from the Fermi level, and states are counted down to −12 eV, or −17 for Zr 4d, Sn 5s and Sn 5p. A shell may have gaps between its marks, so its centre is a mean and needn't be a level. Weight in a distant band can pull a mark far out, and the centre too.", "Densities of states are of both spins, and are converged to about 5%, except beside narrow peaks and in dips. Those at the Fermi level are averaged over about 0.1 eV, so beside a steep edge they take in its tail.", "The rest of the states lies in shells that aren't named, such as most elements' outer s, or in no orbital, as between the atoms. Most metals' empty p shells aren't projected on, so their neighbours' counts and shares take in part of that weight.", "These states are calculated without spin–orbit coupling, which would split Sn 5p.", "The remaining notes are on the crystal's structure and ground state.", "r²SCAN can give a metal moments that are too large, or that the real one lacks, and can choose the wrong order.", "r²SCAN's large moments on Mn made several metals' volumes over 5% too large in our tests."], "caution": "The crystal's structure or ground state is in some doubt; see the notes after the results.", "structure": {"cell": {"a": 4.698, "c": 6.145}, "sites": [["Zr", "2a", 0, 0, 0], ["Mn", "2c", "1/3", "2/3", 0.25], ["Sn", "2d", "1/3", "2/3", 0.75]], "relaxed_in": "r²SCAN", "starting_structure": "a calculated one from the Alexandria database"}, "values": {"filled_shells": {"Zr 4d": {"electrons_per_atom": 3.3, "centre_eV": -1.86, "lower_mark_eV": -5.3, "upper_mark_eV": -0.3}, "Mn 3d": {"electrons_per_atom": 5.6, "centre_eV": -2.95, "lower_mark_eV": -4.1, "upper_mark_eV": -0.9}, "Sn 5s": {"electrons_per_atom": 1.4, "centre_eV": -8.25, "lower_mark_eV": -9.3, "upper_mark_eV": -5.0}, "Sn 5p": {"electrons_per_atom": 3.3, "centre_eV": -3.12, "lower_mark_eV": -5.1, "upper_mark_eV": -1.1}}, "states_at_the_fermi_level_per_eV_per_atom": 0.7, "mean_states_per_eV_per_atom_in_ranges_from_the_fermi_level": {"−1.5 to 0 eV": 0.68, "−0.3 to 0 eV": 0.83, "0 to 0.3 eV": 0.41, "0 to 1.5 eV": 0.74}, "shares_at_the_fermi_level_percent": {"Zr 4d": 53, "Mn 3d": 27, "Sn 5p": 12, "the rest": 8}, "states_at_the_fermi_level_per_eV_per_atom_of_its_element": {"Zr 4d": 1.11, "Mn 3d": 0.57, "Sn 5s": 0.009, "Sn 5p": 0.25}}, "ground_state": {"method": "r²SCAN", "program": "our DFT code", "energy_above_hull_meV_per_atom": 43, "magnetic_order": "ferromagnetic"}, "notes_on_the_results": {"notes": ["Within 1.5 eV of the Fermi level the density of states, per eV and atom and averaged over about 0.1 eV, is highest (1.39) at +1.45 eV. Within 1.5 eV of the Fermi level it is lowest (0.24) at +0.25 eV.", "The remaining notes are on the crystal's structure and ground state.", "The crystal lies 43 meV per atom above another structure of this formula, one from our own calculations in space group P-62m."]}, "run_times": {"this_property": ["Our DFT code, r²SCAN single point with density of states (6 atoms, 486 k-points, 2,816-point k-mesh for the density of states, spin-polarised): 21 s on 16 vCPUs (Intel Xeon)."]}}